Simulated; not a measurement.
{"formula": "SrPd2Au10", "space_group": "Fmmm", "property": "relaxed structure and formation energy", "method": {"name": "r²SCAN", "program": "dft", "known_error": "On alloys and other crystals with few anions or none in our tests, it missed measured formation enthalpies by 0.05 eV per atom and volumes by 1.5% on average. Its competing phases and elements may have used any of our builds. Put on one zero, their energies agreed within 0.13 meV per atom in nine of ten, but about one magnetic run in fifty ended in another state."}, "notes": ["A learned potential took the relaxation's first steps, and DFT finished it. No distortion of lower symmetry was looked for, except any that an order of spins or orbitals brings, so the crystal may be unstable against one.", "The values with spin–orbit coupling rest on a further run, with no atom moved. All the others leave it out.", "The hull is built from a list of measured and predicted phases of these elements, in the same method. Most of those were relaxed by a learned potential and then loosely by DFT, which in a few left the potential's cell as it was.", "In our tests the cohesive energies of 22 transition metals missed by 0.4 eV per atom on average, and a compound carries its elements' errors in proportion.", "The states at the Fermi level are averaged over about 0.1 eV.", "A label such as Au1 counts that element's sites, in the structure's order.", "The formation energy is relative to fcc Sr (ferromagnetic in r²SCAN, unlike the real metal; the moments lower that metal by about 8 meV per Sr atom), fcc Pd (ferromagnetic in r²SCAN, unlike the real metal; the moments lower that metal by about 10 meV per Pd atom) and fcc Au.", "Our list of phases has no other structure of this formula, so none was compared."], "values": {"formation_energy_eV_per_atom": -0.253, "energy_above_hull_meV_per_atom": 26, "cohesive_energy_eV_per_atom": 3.65, "band_gap_eV": 0.0, "states_at_fermi_level_per_eV_per_atom": 0.29, "unenhanced_sommerfeld_coefficient_mJ_per_K2_per_mol_of_atoms": 0.69, "density_g_per_cm3": 15.33, "volume_Å3_per_atom": 18.91, "magnetic_order": "none", "formation_energy_with_spin_orbit_eV_per_atom": -0.25, "band_gap_with_spin_orbit_eV": 0.0, "states_at_fermi_level_with_spin_orbit_per_eV_per_atom": 0.3, "dimensions_of_bonding": 3, "is_polar": false, "nearest_neighbours_Å": {"Pd–Au": 2.72, "Au–Au": 2.76, "Sr–Au": 3.22}, "neighbours": {"Sr": "16 Au (4 at 3.22, 8 at 3.49 and 4 at 3.59 Å) and 4 Pd at 3.58 Å", "Pd": "8 Au (4 at 2.72 and 4 at 2.82 Å), 2 Pd at 2.84 Å and 2 Sr at 3.58 Å [icosahedron]", "Au1": "10 Au (4 at 2.76, 2 at 2.84 and 4 at 2.91 Å) and 2 Sr at 3.59 Å [icosahedron]", "Au2": "2 Pd at 2.72 Å, 8 Au at 2.76 to 3.07 Å and 2 Sr at 3.49 Å [distorted icosahedron]", "Au3": "2 Pd at 2.82 Å, 11 Au (7 at 2.88 to 3.07 and 4 at 3.44 to 3.54 Å) and 1 Sr at 3.22 Å"}, "lowest_mixture_of_other_formulas": [{"formula": "PdAu3", "space_group": "P4/mmm", "share_of_atoms": 0.538, "formation_energy_eV_per_atom": -0.094, "structure_is_by_analogy": true}, {"formula": "SrAu5", "space_group": "P6/mmm", "share_of_atoms": 0.346, "formation_energy_eV_per_atom": -0.482, "structure_is_from": "the Materials Project"}, {"formula": "SrPdAu4", "space_group": "P-6m2", "share_of_atoms": 0.115, "formation_energy_eV_per_atom": -0.532, "structure_is_by_analogy": true}], "energy_above_that_mixture_meV_per_atom": 26}, "structure": {"cell": {"a": 5.671, "b": 13.171, "c": 13.167}, "sites": [["Sr", "4a", 0, 0, 0], ["Pd", "8d", 0.25, 0, 0.25], ["Au", "8e", 0.25, 0.25, 0], ["Au", "16m", 0, 0.1079, 0.3895], ["Au", "16m", 0, 0.1695, 0.1759]], "relaxed_in": "r²SCAN", "before_relaxation": {"source": "a calculated one from the Alexandria database", "space_group": "Fmmm", "cell": {"a": 5.671, "b": 13.283, "c": 13.434}, "sites": [["Sr", "4a", 0, 0, 0], ["Pd", "8d", 0.25, 0, 0.25], ["Au", "8e", 0.25, 0.25, 0], ["Au", "16m", 0, 0.1081, 0.3893], ["Au", "16m", 0, 0.1698, 0.176]]}}, "notes_on_the_results": {"notes": ["The relaxed crystal is itself among the listed phases, one from Alexandria.", "No lower state came from starting with parallel or opposed spins."]}, "run_times": {"relaxation_and_ground_state": ["The learned potential PET-MAD, first guess at the structure, which DFT may not use (13 atoms): 9 s on 4 vCPUs (Intel Xeon).", "r²SCAN single point, 3 runs (13 atoms): from 21 s (45 k-points, spin-polarised) to 33 s (160 k-points, light settings) on 4 vCPUs (Intel Xeon), summing to 75 s.", "r²SCAN single point, 9 runs: from 6 s (13 atoms, 160 k-points, spin-polarised, light settings) to 68 s (26 atoms, 96 k-points, spin-polarised, light settings) on 16 vCPUs, summing to 3.6 min.", "r²SCAN relaxation (13 atoms, 160 k-points, 6 steps): 10 s on 16 vCPUs (AMD EPYC).", "r²SCAN single point with band energies (13 atoms, 180 k-points, bands at 160 k-points): 18 s on 16 vCPUs (AMD EPYC).", "r²SCAN single point with density of states (13 atoms, 5×5×5 k-mesh, 10×10×10 k-mesh for the density of states): 15 s on 16 vCPUs (AMD EPYC).", "r²SCAN+SOC single point with density of states (13 atoms, 5×5×5 k-mesh, 10×10×10 k-mesh for the density of states): 43 s on 16 vCPUs (AMD EPYC).", "Together these used 86 vCPU-minutes."]}}